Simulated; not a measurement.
{"formula": "BaY2ZnO5", "space_group": "Pnma", "property": "relaxed structure and formation energy", "method": {"name": "r²SCAN", "program": "dft", "known_error": "On oxides and halides in our tests, it missed measured formation enthalpies by 0.07 eV per atom and volumes by 1% on average. Its competing phases and elements may have used one too. Put on one zero, their energies agreed within 0.13 meV per atom in nine of ten, but about one magnetic run in fifty ended in another state."}, "notes": ["The hull is built from a list of measured and predicted phases of these elements, in the same method. Most of those were relaxed by a learned potential and then loosely by DFT, which in a few left the potential's cell as it was.", "In our tests the cohesive energies of 22 transition metals missed by 0.4 eV per atom on average, and a compound carries its elements' errors in proportion.", "A label such as Y1 counts that element's sites, in the structure's order.", "The formation energy is relative to bcc Ba, hcp Y (ferromagnetic in r²SCAN, unlike the real metal; the moments lower that metal by about 40 meV per Y atom), hcp Zn and O₂ molecules.", "Our list of phases has no other structure of this formula, so none was compared.", "The gap in r²SCAN is typically 20 to 30% too narrow, by our tests."], "structure": {"cell": {"a": 12.328, "b": 5.71, "c": 7.073}, "sites": [["Ba", "4c", 0.1004, 0.25, 0.0769], ["Y", "4c", 0.2079, 0.25, 0.6198], ["Y", "4c", 0.4255, 0.25, 0.8994], ["Zn", "4c", 0.3497, 0.25, 0.3087], ["O", "4c", 0.3993, 0.25, 0.5738], ["O", "8d", 0.0657, 0.5029, 0.6659], ["O", "8d", 0.2249, 0.4984, 0.358]], "relaxed_in": "r²SCAN", "before_relaxation": {"source": "a measured one from the Crystallography Open Database", "space_group": "Pnma", "cell": {"a": 12.324, "b": 5.706, "c": 7.068}, "sites": [["Ba", "4c", 0.0996, 0.25, 0.0767], ["Y", "4c", 0.2063, 0.25, 0.622], ["Y", "4c", 0.4266, 0.25, 0.8956], ["Zn", "4c", 0.3495, 0.25, 0.3058], ["O", "4c", 0.394, 0.25, 0.575], ["O", "8d", 0.063, 0.513, 0.667], ["O", "8d", 0.243, 0.52, 0.355]]}}, "values": {"formation_energy_eV_per_atom": -3.163, "energy_above_hull_meV_per_atom": 1, "cohesive_energy_eV_per_atom": 6.05, "band_gap_eV": 3.67, "gap_is_direct": true, "least_direct_gap_eV": 3.67, "density_g_per_cm3": 6.14, "volume_Å3_per_atom": 13.83, "magnetic_order": "none", "dimensions_of_bonding": 3, "is_polar": false, "nearest_neighbours_Å": {"Zn–O": 1.97, "Y–O": 2.29, "Ba–O": 2.7}, "neighbours": {"Ba": "11 O at 2.70 to 3.27 Å and 1 Zn at 3.20 Å", "Y1 and Y2": "7 O at 2.29 to 2.38 Å and 1 Zn at 2.81 to 3.04 Å", "Zn": "5 O (1 at 1.97, 2 at 2.02 and 2 at 2.12 Å) and 2 Y at 2.81 and 3.04 Å [ZnO₅ square pyramid]", "O1": "1 Zn at 1.97 Å, 2 Y at 2.33 and 2.38 Å and 3 Ba (1 at 2.70 and 2 at 2.85 Å)", "O2 and O3": "1 Zn at 2.02 to 2.12 Å, 3 Y at 2.29 to 2.36 Å and 2 Ba at 2.88 to 3.27 Å"}, "shortest_distances_of_other_pairs_Å": {"Y–Y": 3.33, "Ba–Y": 3.49, "Ba–Ba": 3.93}, "lowest_mixture_of_other_formulas": [{"formula": "Ba5Y8Zn4O21", "space_group": "I4/m", "share_of_atoms": 0.844, "formation_energy_eV_per_atom": -3.152, "structure_is_from": "the Materials Project"}, {"formula": "Y2O3", "space_group": "Ia-3", "share_of_atoms": 0.111, "formation_energy_eV_per_atom": -3.871, "structure_is_from": "the Materials Project"}, {"formula": "ZnO", "space_group": "P6_3mc", "share_of_atoms": 0.044, "formation_energy_eV_per_atom": -1.636, "structure_is_from": "the Materials Project"}], "energy_above_that_mixture_meV_per_atom": 1}, "measured": ["Measured at an unlisted temperature: a = 12.324 Å, b = 5.706 Å and c = 7.068 Å (Michel and Raveau, Journal of Solid State Chemistry, 1983; COD 1001250). The relaxed volume is 0.2% larger. In the measured cell, the relaxed fractional coordinates put every atom within 0.26 Å of its measured place.", "Measured: volume 13.81 Å³/atom (diffraction)."], "notes_on_the_results": {"notes": ["DFT reaches this structure both by itself and after a learned potential has taken the relaxation's first steps. No distortion of lower symmetry was looked for, except any that an order of spins or orbitals brings, so the crystal may be unstable against one.", "Through its 11 O, Ba shares faces with 2 Ba, 6 Y and 3 Zn, edges with 3 Y and 1 Zn, and corners with 6 Ba and 5 Y. Through its 7 O, Y1 shares faces with 3 Ba, 1 Y and 1 Zn, edges with 1 Ba, 3 Y and 2 Zn, and corners with 3 Ba and 4 Y. Through its 7 O, Y2 shares faces with 3 Ba and 1 Y, edges with 2 Ba, 5 Y and 1 Zn, and corners with 2 Ba and 5 Zn. Through its 5 O, Zn shares faces with 3 Ba and 1 Y, edges with 1 Ba and 3 Y, and corners with 5 Y.", "The relaxed crystal is itself among the listed phases, one from the Materials Project, and the Materials Project or the COD lists a sample in its space group.", "No moments survive from a start with parallel spins.", "The band gap is direct, at Γ."]}, "run_times": {"relaxation_and_ground_state": ["The learned potential PET-MAD, first guess at the structure, which DFT may not use (36 atoms): 11 s on 4 vCPUs (Intel Xeon).", "r²SCAN single point, 3 runs (36 atoms): from 20 s (80 k-points) to 22 s (24 k-points, spin-polarised) on 16 vCPUs (Intel Xeon), summing to 63 s.", "r²SCAN relaxation, 2 runs (36 atoms): 10 s (18 k-points, 6 steps) and 20 s (24 k-points, 5 steps) on 16 vCPUs.", "r²SCAN single point with band energies, 3 runs (36 atoms, 24 k-points): from 9 s (bands at 15 k-points) to 20 s (bands at 58 k-points) on 16 vCPUs (AMD EPYC), summing to 38 s.", "r²SCAN single point with band energies (36 atoms, 24 k-points, bands at 6 k-points): 17 s on 4 vCPUs (AMD EPYC).", "Together these used 37 vCPU-minutes."]}}